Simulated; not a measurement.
{"formula": "Ba5Gd8Co4O21", "space_group": "I4/m", "property": "orbital make-up of the electronic states", "method": {"name": "r²SCAN+U (U = 2.3 eV on Co), with Löwdin's projections of the states", "program": "our DFT code", "known_error": "In our tests on eleven compounds of Cr to Ni, VASP's U, which acts on other orbitals than our DFT code's, gave the d states 1 to 9 points more of the valence edge, in one made the lowest empty state another band's, and moved the d states' centre up by up to 0.4 eV and the anion's p down by up to 0.6 in the five where those were compared, while another choice of orbitals often changes a share by 10 to 60% of itself."}, "notes": ["Our DFT code projects the states on free atoms' orbitals, made orthogonal by Löwdin's method, and our own script averages over energy, so counts and shares are approximate.", "A shell's centre is the mean energy of the middle 80% of its filled states, over all its element's atoms, and its marks are the means around their 10% and 90% points. Its count includes its share of the bonds, so a formally empty shell has one too.", "What a shell has below the lowest energy that is counted, as in the 2s bands of N, O and F, is left out, so its count can be short.", "r²SCAN puts Gd's filled 4f states about 3 eV too high, and its empty ones too low.", "Energies are from the valence-band top, and states are counted down to −12 eV, or −17 for Ba 5p. A shell may have gaps between its marks, so its centre is a mean and needn't be a level. Weight in a distant band can pull a mark far out, and the centre too.", "The U lowers the filled states of the shell that it acts on and raises the empty ones, so these figures depend on its size.", "The shares of the highest filled and the lowest empty state are means over any states that are degenerate with them. Those within 0.3 eV can differ, since a flatter band nearby can outweigh that state.", "The rest of the states lies in shells that aren't named, such as most elements' outer s, or in no orbital, as between the atoms. Most metals' empty p shells aren't projected on, so their neighbours' counts and shares take in part of that weight.", "The empty d shell of Ba is projected on for the shares, and not for the counts.", "The d shells of Ba and Gd are wide enough to take in part of the neighbours' states, so their weight in the filled states can be too high.", "These states are calculated without spin–orbit coupling, which would split Ba 5p and Gd 4f.", "The remaining notes are on the crystal's structure and ground state.", "In our tests on oxides, the gap in r²SCAN with a U missed measured ones by 0.5 eV on average, and was about as often too wide as too narrow.", "r²SCAN+U can choose the wrong magnetic order, or give one to a crystal that really has none."], "caution": "The crystal's structure or ground state is in some doubt; see the notes after the results.", "values": {"filled_shells": {"Ba 5p": {"electrons_per_atom": 5.9, "centre_eV": -11.63, "lower_mark_eV": -11.9, "upper_mark_eV": -11.0}, "Gd 5d": {"electrons_per_atom": 1.3, "centre_eV": -3.07, "lower_mark_eV": -4.6, "upper_mark_eV": -1.5}, "Gd 4f": {"electrons_per_atom": 7.1, "centre_eV": -2.84, "lower_mark_eV": -3.2, "upper_mark_eV": -2.1}, "Co 3d": {"electrons_per_atom": 7.2, "centre_eV": -2.89, "lower_mark_eV": -5.0, "upper_mark_eV": -0.2}, "O 2p": {"electrons_per_atom": 5.1, "centre_eV": -2.39, "lower_mark_eV": -4.2, "upper_mark_eV": -0.9}}, "shares_within_0.3_eV_of_the_valence_band_top_percent": {"O 2p": 48, "Co 3d": 45, "Gd 5d": 2, "Gd 4f": 2, "Ba 5d": 1, "the rest": 3}, "shares_within_0.3_eV_of_the_conduction_band_bottom_percent": {"Co 3d": 45, "Gd 5d": 22, "Ba 5d": 14, "O 2p": 9, "Gd 4f": 4, "the rest": 5}, "shares_of_the_highest_filled_state_percent": {"O 2p": 67, "Co 3d": 23, "Gd 4f": 4, "Gd 5d": 3, "the rest": 3}, "shares_of_the_lowest_empty_state_percent": {"Co 3d": 42, "Gd 5d": 27, "Ba 5d": 15, "O 2p": 8, "Gd 4f": 2, "the rest": 5}}, "structure": {"cell": {"a": 13.887, "c": 5.772}, "sites": [["Ba", "2a", 0, 0, 0], ["Ba", "8h", 0.138, 0.4647, 0], ["Gd", "8h", 0.1663, 0.7515, 0], ["Gd", "8h", 0.3565, 0.589, 0], ["Co", "8h", 0.0412, 0.25, 0], ["O", "2b", 0, 0, 0.5], ["O", "8h", 0.036, 0.6278, 0], ["O", "16i", 0.0467, 0.8207, 0.2478], ["O", "16i", 0.1464, 0.2597, 0.2436]], "relaxed_in": "r²SCAN+U (U = 2.3 eV on Co)", "starting_structure": "a measured one from the Crystallography Open Database"}, "ground_state": {"method": "r²SCAN+U", "program": "our DFT code", "energy_above_hull_meV_per_atom": 0, "magnetic_order": "antiferromagnetic"}, "notes_on_the_results": {"notes": ["The highest energy at which Ba 5p holds most of the states is −11.37 eV, and the next band begins 6.15 eV above that.", "The remaining notes are on the crystal's structure and ground state.", "The electrons with a U may settle in several states, and this is the lowest that a search found in this cell."]}, "run_times": {"this_property": ["Our DFT code, r²SCAN+U single point with density of states, 2 runs (76 atoms, 45 k-points, 160-point k-mesh for the density of states, spin-polarised): 19 to 22 min each on 16 vCPUs (AMD EPYC).", "Of these, the runs added for the analysis of the shells (methods run: r²SCAN+U) used 5.2 vCPU-hours.", "Of these, the runs added for the analysis of the band edges (methods run: r²SCAN+U) used 5.9 vCPU-hours.", "A calculation may also rest on runs that weren't added for it."]}}